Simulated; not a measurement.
{"formula": "YAlO3", "space_group": "Pnma", "property": "point defect", "of": {"defect": "Y on Al's site"}, "method": {"name": "r²SCAN supercell at one k-point, searched from several starting structures in PBEsol, corrected for its size, and set against HSE06's band edges, with the energies of the states that are stable or nearly so from a larger supercell of 200 atoms", "program": "VASP 6.6.1, with our DFT code for the band edges and the permittivity, and pydefect 0.10.1 for the correction", "known_error": "This sort of defect wasn't checked systematically, but donors' levels deeper than 0.1 eV were 0.4 eV from measured ones on average, and anion vacancies' 0.6 eV, and localised holes were up to 0.8 eV too deep; formation energies were 0.5 eV off for Schottky and Frenkel pairs, nearly all in halides, and a like calculation of neutral oxygen vacancies was 0.8 eV off; those tests had no larger supercell."}, "notes": ["Charges from +2 to −4 were calculated, in a supercell of 80 atoms whose images lie 10.4 Å apart. There, at one mean-value k-point, away from Γ, VASP relaxed 48 defect structures with PBEsol, and then, with r²SCAN, the best at each charge that the defect held. A relaxation stops, often at its first step in the second functional, once it is predicted to gain under 4 meV more in the first or 8 meV in the second, and that gain is counted. One that runs out of steps may have up to 50 meV left. The size correction (after Kumagai and Oba) uses a static permittivity of 16.2 to 17.6 by axis.", "O₂ is taken as no richer than at 1000 K and 1 bar, and all else is at 0 K.", "The remaining notes are on the crystal's structure and ground state.", "The gap in r²SCAN is typically 20 to 30% too narrow, by our tests."], "caution": "Some of these results are doubtful; see the notes after them.", "values": {"host_band_gap_eV": 7.36, "stable_charges": [1, 0, -1, -2, -4], "further_charges_may_be_stable": true, "transition_levels": [{"charges": "+1/0", "above_valence_band_eV": 0.9, "below_conduction_band_eV": 6.46, "kind": "hole localised at the defect"}, {"charges": "0/-1", "above_valence_band_eV": 6.67, "below_conduction_band_eV": 0.69}, {"charges": "-1/-2", "above_valence_band_eV": 6.92, "below_conduction_band_eV": 0.44}, {"charges": "-2/-4", "above_valence_band_eV": 7.05, "below_conduction_band_eV": 0.31}], "formation_energy_with_fermi_level_at_valence_band_top_eV": {"+1": 1.87, "0": 2.77, "-1": 9.43, "-2": 16.36, "-3": 23.48, "-4": 30.46}, "formation_energy_with_fermi_level_in_mid_gap_eV": 2.77, "growth_for_these_energies": {"favours_the_defect": "most", "chemical_potentials_from_elements_at_0_K_eV": {"Y": -1.36, "Al": -0.19}, "in_equilibrium_with": ["solid Y₂O₃ from the Materials Project"]}, "opposite_growth": {"chemical_potentials_from_elements_at_0_K_eV": {"Y": -1.39, "Al": -0.18}, "in_equilibrium_with": ["solid Y₃Al₅O₁₂ from the Materials Project"], "adds_to_formation_energy_eV": 0.04}, "unpaired_electrons": {"+1": 1, "0": 0, "-1": 1, "-2": null, "-4": 0}, "capture_of_a_carrier": {"charge_before": 1, "captures": "electron", "zero_phonon_line_eV": 6.46, "relaxation_energy_eV": 1.38, "mean_phonon_energy_meV": 70, "huang_rhys_factor": 19.6, "classical_barrier_to_nonradiative_capture_eV": 4.68, "emission_peak_if_radiative_eV": 5.08, "emission_width_at_300_K_eV": 0.78}}, "structure": {"cell": {"a": 5.326, "b": 7.378, "c": 5.18}, "sites": [["Y", "4c", 0.0528, 0.25, 0.4879], ["Al", "4a", 0, 0, 0], ["O", "4c", 0.4783, 0.25, 0.584], ["O", "8d", 0.2066, 0.5443, 0.7063]], "relaxed_in": "r²SCAN", "starting_structure": "a calculated one from the Materials Project"}, "ground_state": {"method": "r²SCAN", "program": "our DFT code", "energy_above_hull_meV_per_atom": 0, "magnetic_order": "none"}, "notes_on_the_results": {"notes": ["Aligned by the mean electrostatic potential, HSE06's valence-band top lies 0.82 eV below r²SCAN's, and its conduction-band bottom 0.28 eV above r²SCAN's, whose gap is 6.27 eV with the supercell's settings. Unless it is said below, a deep level stays put while those edges move, so its depth changes by that edge's shift.", "With r²SCAN, VASP also relaxed the states that are stable or nearly so in a larger supercell, of 200 atoms whose images lie 13.8 Å apart, and corrected them likewise. That changed their energies by −0.08 eV at +1 with the hole trapped, −0.12 eV at 0, −0.19 eV at −1, −0.29 eV at −2, −0.40 eV at −3 and −0.57 eV at −4. The results include those changes, while the structures, the relaxation that follows a capture and any other state's energy are the first cell's. Counting from the valence-band top, the first cell alone gave (+1/0) at 0.94 eV; (0/−1) at 6.74 eV; (−1/−2) at 7.03 eV; (−2/−4) at 7.19 eV. A still larger cell might move (−1/−2), (−2/−4) and the formation energy by up to as much again, either way.", "At the level (+1/0) the hole is localised on a pair of O that were 2.53 Å apart. Its energy is taken from the orbital that it empties, in the distorted cell with that orbital filled, since r²SCAN would spread it out, and moves with the valence-band top from r²SCAN to HSE06. The level (−2/−4) takes more than one electron at once, but there the charge −3 lies 0.07 eV higher, so near that a negative U isn't shown.", "At a charge of 0, it has 6 O at 2.13 Å, where Al had 6 O at 1.91 Å. At a charge of −1, with one unpaired electron and 80% of the atoms' spin on three Y, it has 6 O at 2.11 to 2.19 Å, where Al had 6 O at 1.91 Å. At a charge of −2, with two unpaired electrons and 72% of the atoms' spin on three Y, it has 6 O at 2.14 to 2.24 Å, where Al had 6 O at 1.91 Å. At a charge of −4, it has 6 O at 2.16 to 2.28 Å, where Al had 6 O at 1.91 Å, and lies 0.3 Å off the site, and one O atom has moved 1.1 Å off its site. At a charge of +1 the defect has the localised hole. It is shared by two O, which close from 2.53 to 2.23 Å and hold 44% and 30% of its orbital.", "At a charge of +1 the defect can capture an electron from the conduction-band bottom, which frees 6.46 eV. The atoms then move, by 2.6 amu^½ Å in mass-weighted distance, and give 1.38 eV to phonons, so the emission peaks at 5.08 eV. Of that relaxation, 0.41 eV is the correction for the cell's size, mostly for the ions' polarisation beyond it. The motion and its forces are only those within the cell. By the forces that set off that motion, the phonons' mean energy is 70 meV, and so the Huang–Rhys factor is 20. That makes the band 0.73 eV wide at half its height in the cold, and 0.78 eV at 300 K. The two states' parabolas cross 4.7 eV up, which is the classical barrier to capture without light. Any error in HSE06's gap passes into these energies. Stiff modes rule the phonons' mean energy, so the Huang–Rhys factor is a lower bound. The electron is taken from its band's edge, though by this method it first traps itself in this crystal, by 0.43 eV, which would lower the zero-phonon line by as much. In our tests in GaN, this method's emission peaks were 0.15 to 0.9 eV too low.", "The spin isn't settled, since in the first supercell, with no unpaired electrons the charge of −2 lies only about 0.04 eV higher than with two.", "By this method a hole also traps itself in the perfect crystal, by 0.49 eV, so no more than the rest of its depth binds it to the defect.", "With the Fermi level at the valence-band top, the formation energy is 3.06 eV at a charge of +2. By these runs that charge is never stable, and in a larger cell the defect may not keep it.", "The size correction reaches 2.0 eV in the first supercell, so the energy at a charge of −4 is less sure. By this method, the last electron at a charge of −2 and −4 is bound hardly more deeply, if at all, than one that traps itself in the perfect crystal, which gains 0.43 eV with its self-interaction avoided. So it may belong or pass to the host, and those charges may not be stable. Each charge's spin was chosen at a k-point that splits degenerate levels, and in PBEsol unless another came close there, so a higher one may be the true one. An electron that might trap itself beside it wasn't sought. This Y has its usual valence at a charge of 0, so at −2 and −4 the last electrons may be trapped on the host's atoms beside it. Only the nearest neighbours are listed, so longer bonds may be left out. Where Y has a partly filled d shell, its levels are less sure, since r²SCAN misplaces such a shell. HSE06 often makes so wide a gap too narrow, by a few tenths of an eV or, in the widest, by over 2 eV, so levels may lie further from one edge or both than is given, and one just inside the true gap may be missed. The edges' error also passes into the formation energies of charged states, and of those with a shallow or localised carrier."]}, "run_times": {"this_property": ["Our DFT code, r²SCAN single point (20 atoms, 54 k-points): 7 s on 4 vCPUs (Intel Xeon 6975P-C).", "Our DFT code, HSE06 single point with band energies (20 atoms, 24 k-points, bands at 6 k-points): 25 s on 16 vCPUs (Intel Xeon 6975P-C).", "Our DFT code, r²SCAN single point with band energies (20 atoms, 96 k-points, bands at 4 k-points): 18 s on 4 vCPUs (Intel Xeon Platinum 8488C).", "Our DFT code, r²SCAN DFPT Γ-point phonons, permittivity and Born charges with their ground state (20 atoms, 54 k-points, further k-points of its own for the field's response): 4 s on one H100 GPU.", "pydefect, finite-size charge corrections, 61 runs: 2 to 4 s each on 4 vCPUs, summing to 2.4 min.", "Its runs, timed or not, include those on the perfect crystal, and any on an element, but not those behind its hull of competing phases."]}}